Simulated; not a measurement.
{"formula": "SrLaPd4Sn2", "space_group": "P-6m2", "property": "relaxed structure and formation energy", "method": {"name": "r²SCAN", "program": "dft", "known_error": "On alloys and other crystals with few anions or none in our tests, it missed measured formation enthalpies by 0.05 eV per atom and volumes by 1.5% on average. Its competing phases and elements may have used any of our builds. Put on one zero, their energies agreed within 0.13 meV per atom in nine of ten, but about one magnetic run in fifty ended in another state."}, "notes": ["A learned potential took the relaxation's first steps, and DFT finished it. No distortion of lower symmetry was looked for, except any that an order of spins or orbitals brings, so the crystal may be unstable against one.", "The values with spin–orbit coupling rest on a further run, with no atom moved. All the others leave it out.", "The hull is built from a list of measured and predicted phases of these elements, in the same method. Most of those were relaxed by a learned potential and then loosely by DFT, which in a few left the potential's cell as it was.", "In our tests the cohesive energies of 22 transition metals missed by 0.4 eV per atom on average, and a compound carries its elements' errors in proportion.", "The states at the Fermi level are averaged over about 0.1 eV.", "A label such as Pd1 counts that element's sites, in the structure's order.", "Our list of phases has no other structure of this formula, so none was compared.", "r²SCAN puts grey tin, the reference for Sn, about 0.1 eV per atom too far below white tin, the metal (against the real difference in Mehl et al., arXiv:2010.07168). So a metal's formation energy can be about 0.1 eV too high for each Sn atom, as our fit to measured intermetallics also finds, with a wide scatter. That changes its energy above the hull only where elemental Sn is a competing phase."], "structure": {"cell": {"a": 4.614, "c": 10.021}, "sites": [["Sr", "1a", 0, 0, 0], ["La", "1d", "1/3", "2/3", 0.5], ["Pd", "2g", 0, 0, 0.3176], ["Pd", "2h", "1/3", "2/3", 0.2015], ["Sn", "2i", "2/3", "1/3", 0.2544]], "relaxed_in": "r²SCAN", "before_relaxation": {"source": "a calculated one from the Open Quantum Materials Database", "space_group": "P-6m2", "cell": {"a": 4.643, "c": 9.915}, "sites": [["Sr", "1a", 0, 0, 0], ["La", "1d", "1/3", "2/3", 0.5], ["Pd", "2g", 0, 0, 0.3246], ["Pd", "2h", "1/3", "2/3", 0.1957], ["Sn", "2i", "2/3", "1/3", 0.2553]]}}, "values": {"formation_energy_eV_per_atom": -0.799, "energy_above_hull_meV_per_atom": 26, "cohesive_energy_eV_per_atom": 4.38, "band_gap_eV": 0.0, "states_at_fermi_level_per_eV_per_atom": 0.54, "unenhanced_sommerfeld_coefficient_mJ_per_K2_per_mol_of_atoms": 1.28, "density_g_per_cm3": 8.0, "volume_Å3_per_atom": 23.09, "magnetic_order": "none", "formation_energy_with_spin_orbit_eV_per_atom": -0.796, "band_gap_with_spin_orbit_eV": 0.0, "states_at_fermi_level_with_spin_orbit_per_eV_per_atom": 0.54, "dimensions_of_bonding": 3, "is_polar": false, "nearest_neighbours_Å": {"Pd–Sn": 2.72, "La–Pd": 2.99, "Sr–Pd": 3.18}, "neighbours": {"Sr": "8 Pd (2 at 3.18 and 6 at 3.34 Å) and 6 Sn at 3.69 Å", "La": "8 Pd (2 at 2.99 and 6 at 3.23 Å) and 6 Sn at 3.63 Å", "Pd1": "3 Sn at 2.74 Å, 3 Pd at 2.91 Å, 1 Sr at 3.18 Å and 3 La at 3.23 Å", "Pd2": "3 Sn at 2.72 Å, 3 Pd at 2.91 Å, 1 La at 2.99 Å and 3 Sr at 3.34 Å", "Sn": "6 Pd (3 at 2.72 and 3 at 2.74 Å), 3 La at 3.63 Å and 3 Sr at 3.69 Å [distorted icosahedron]"}, "lowest_mixture_of_other_formulas": [{"formula": "La4Pd12Sn", "space_group": "Im-3m", "share_of_atoms": 0.304, "formation_energy_eV_per_atom": -0.85, "structure_is_from": "Alexandria"}, {"formula": "SrPd2Sn2", "space_group": "P2_1/m", "share_of_atoms": 0.268, "formation_energy_eV_per_atom": -0.747, "structure_is_from": "OQMD"}, {"formula": "LaPd2Sn", "space_group": "Pnma", "share_of_atoms": 0.214, "formation_energy_eV_per_atom": -0.9, "structure_is_from": "Alexandria"}, {"formula": "SrPdSn", "space_group": "P2_1/c", "share_of_atoms": 0.214, "formation_energy_eV_per_atom": -0.808, "structure_is_from": "Alexandria"}], "energy_above_that_mixture_meV_per_atom": 26}, "notes_on_the_results": {"notes": ["The formation energy is relative to fcc Sr (ferromagnetic in r²SCAN, unlike the real metal; the moments lower that metal by about 8 meV per Sr atom), double hcp La, fcc Pd (ferromagnetic in r²SCAN, unlike the real metal; the moments lower that metal by about 10 meV per Pd atom) and grey Sn.", "No lower state came from starting with parallel spins."]}, "run_times": {"relaxation_and_ground_state": ["The learned potential PET-MAD, first guess at the structure, which DFT may not use (8 atoms): 13 s on 4 vCPUs (AMD EPYC).", "r²SCAN single point, 5 runs (8 atoms): from 11 s (75 k-points, spin-polarised) to 18 s (256 k-points, spin-polarised, light settings) on 4 vCPUs (AMD EPYC), summing to 71 s.", "r²SCAN relaxation (8 atoms, 256 k-points, 6 steps): 29 s on 4 vCPUs (AMD EPYC).", "r²SCAN single point with band energies (8 atoms, 324 k-points, bands at 114 k-points): 31 s on 4 vCPUs (AMD EPYC).", "r²SCAN single point with density of states (8 atoms, 147 k-points, 1,176-point k-mesh for the density of states): 17 s on 4 vCPUs (AMD EPYC).", "r²SCAN+SOC single point with density of states (8 atoms, 147 k-points, 1,176-point k-mesh for the density of states): 24 s on 16 vCPUs (AMD EPYC).", "Together these used 17 vCPU-minutes."]}}